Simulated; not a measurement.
{"material": "amorphous Si₇₁Al₂₉ oxynitride with 40% N", "family": "silicate glasses and oxynitrides", "design": {"base": "Si", "second": "Al", "second_percent": 29, "third": null, "third_percent": 0, "fourth": null, "fourth_percent": 0, "nitrogen": 40}, "nominal_atomic_percent": {"Al": 11.39, "N": 24.29, "O": 36.43, "Si": 27.89}, "method": "One cell of this glass, which learned potentials quenched from the melt and DFT then relaxed. One cell's values scatter about the glass's. Springs kept the hot anions from pairing. So fast a quench leaves more disorder than a real glass has, and the composition may really crystallise or unmix. VASP then calculated the cells in r²SCAN+rVV10 at one k-point, without spin. A cell counts as relaxed if no force is over 0.15 eV/Å. A learned potential proposes how the ions follow a strain or a field, and directions in which it slides are pinned. That can leave one cell's modulus a fifth too high. The moduli are Voigt's averages, an upper bound. Neighbours are counted within 1.32 times the cation's usual distance to its three nearest anions, and their means are over the cations. The mean bond length averages each kind of bond's median. The formation energy is from the elements' crystals and molecules, whose runs had their own cutoff and k-meshes, with no correction. The electrons' responses are plain r²SCAN's. The spectrum is of independent electrons on a finer mesh, with the empty bands raised by HSE06's shift. Tauc's line is fitted where α is 30,000 to 200,000 per cm, and no gap is given where it ends well below the cells' lowest transitions. The index is at 633 nm, from ε∞ in a finite field, with that spectrum's dispersion.", "check_against_measurements": {"summary": "Against measurements on dense films and bulk glasses of oxides and oxynitrides, this method's mean error, and its root-mean-square error in a change, were: density 1% low and 5% (45 cases); Young's modulus 18% low and 21% (29 cases); index 1% high and 3% (34 cases); dielectric constant κ 3% low and 37% (76 cases); Tauc gap 13% low and 23% (31 cases, and 1 with no value). Over amorphous materials of all sorts, they were 1% high and 2% for 50 bond lengths, and 1% high and 13% for 53 coordination numbers. No formation energy or thermal conductivity was compared.", "properties": {"density": {"bar": "met", "least_change_taken_as_resolved": "12%"}, "Young's modulus": {"bar": "missed, with an error in a change of 21% (23% among films), against a bar of 11% and 64% for predicting no change", "least_change_taken_as_resolved": "26%"}, "refractive index": {"bar": "missed, with an error in a change of 4.1% among films, against a bar of 3.5% and 19% for predicting no change", "least_change_taken_as_resolved": "7%"}, "dielectric constant κ": {"bar": "missed, with an error in a change of 37% (45% among films), against a bar of 15% and 90% for predicting no change", "least_change_taken_as_resolved": "57%"}, "Tauc gap": {"bar": "missed, with an error in a change of 23%, against a bar of 9% and 39% for predicting no change", "least_change_taken_as_resolved": "26%"}, "mean bond length": {"bar": "missed, with an error in a change of 2.7% among films, against a bar of 2% and 22% for predicting no change", "least_change_taken_as_resolved": "4%"}, "mean coordination number": {"bar": "missed, with an error in a change of 13% (15% among films), against a bar of 10% and 69% for predicting no change", "least_change_taken_as_resolved": "17%"}}}, "atoms_in_the_cell": {"Al": 11, "N": 25, "O": 37, "Si": 29}, "density_g_per_cm3": 2.716, "youngs_modulus_gpa": 140.705, "mean_coordination": 4.025, "mean_bond_length_angstrom": 1.722, "formation_energy_ev_per_atom": -2.112, "static_dielectric_constant": 6.403, "refractive_index": 1.739, "tauc_gap_ev": 5.123, "bulk_modulus_gpa": 99.976, "shear_modulus_gpa": 55.596, "electronic_dielectric_constant": 2.96, "hse06_gap_between_levels_at_gamma_ev": 3.646, "failures": [], "structure_from_the_learned_potential": {"cubic_cell_side_angstrom": 10.802, "positions_angstrom": {"Al": [[9.54, 2.185, 4.572], [3.053, 7.944, 8.756], [10.263, 7.002, 3.988], [4.229, 0.303, 1.544], [6.836, 9.872, 1.055], [1.378, 2.015, 8.933], [5.613, 6.034, 9.958], [1.718, 3.694, 5.024], [3.358, 6.463, 5.362], [4.306, 4.145, 4.318], [6.858, 5.08, 2.969]], "N": [[5.218, 10.324, 0.18], [0.444, 1.275, 10.27], [10.159, 10.662, 1.392], [1.139, 4.259, 6.623], [5.041, 4.37, 10.715], [0.821, 5.267, 8.827], [3.093, 10.613, 5.613], [6.224, 5.575, 8.286], [9.824, 6.558, 10.62], [8.15, 9.199, 10.777], [6.544, 9.419, 8.595], [10.524, 2.674, 8.373], [10.655, 4.721, 1.846], [1.231, 2.193, 1.842], [9.227, 0.361, 4.26], [4.16, 2.209, 1.502], [9.22, 9.826, 6.958], [4.14, 7.063, 9.868], [1.281, 9.38, 7.279], [9.29, 2.395, 2.565], [4.215, 0.052, 3.4], [3.569, 4.558, 8.295], [1.659, 7.642, 9.965], [2.513, 6.832, 7.058], [3.303, 7.923, 4.319]], "O": [[0.393, 2.952, 4.142], [8.066, 4.914, 1.606], [7.313, 4.03, 4.237], [3.394, 2.614, 4.7], [3.068, 7.428, 1.626], [10.687, 7.566, 7.973], [5.173, 4.395, 2.753], [7.341, 0.982, 7.375], [8.152, 7.399, 8.364], [9.012, 3.116, 10.713], [7.618, 0.447, 1.834], [6.801, 6.643, 3.603], [9.118, 4.953, 8.009], [2.297, 1.11, 7.816], [0.838, 7.07, 2.933], [2.477, 0.439, 0.789], [9.104, 7.08, 2.406], [7.139, 9.793, 5.755], [1.983, 9.496, 3.026], [10.424, 9.631, 9.516], [6.866, 8.902, 2.488], [7.697, 5.756, 6.16], [2.637, 2.847, 10.144], [6.766, 2.85, 1.439], [5.351, 1.283, 5.728], [5.05, 0.936, 8.48], [2.549, 5.222, 0.217], [4.687, 5.159, 5.852], [9.618, 5.47, 4.489], [3.691, 9.636, 8.381], [8.752, 0.776, 9.799], [5.763, 3.197, 7.281], [6.764, 7.119, 10.592], [2.743, 5.037, 4.381], [8.84, 8.417, 4.328], [9.079, 3.276, 5.822], [0.359, 7.574, 5.387]], "Si": [[5.868, 1.61, 7.236], [5.189, 10.29, 9.271], [7.771, 7.805, 3.122], [2.08, 5.209, 7.7], [0.775, 0.719, 0.994], [3.198, 9.646, 4.159], [10.478, 9.299, 7.969], [7.455, 8.198, 9.624], [2.627, 2.172, 0.896], [2.6, 10.465, 7.24], [1.072, 7.748, 6.748], [4.056, 1.023, 4.812], [8.705, 9.827, 5.232], [2.199, 7.848, 2.919], [7.811, 5.917, 7.766], [7.502, 10.147, 7.339], [8.449, 4.665, 5.222], [2.838, 6.859, 0.129], [0.073, 3.272, 2.474], [0.285, 6.705, 9.612], [3.487, 4.335, 10.022], [9.378, 10.271, 10.6], [9.033, 0.6, 2.531], [5.115, 4.658, 7.444], [8.326, 3.269, 1.351], [10.582, 4.254, 7.841], [9.63, 5.889, 1.281], [9.789, 2.034, 9.756], [5.267, 3.434, 1.29]]}}, "structure_relaxed_by_dft": {"cubic_cell_side_angstrom": 10.787, "positions_angstrom": {"Al": [[9.521, 2.188, 4.565], [3.05, 7.933, 8.741], [10.243, 6.997, 3.981], [4.211, 0.298, 1.542], [6.82, 9.867, 1.064], [1.37, 2.017, 8.913], [5.609, 6.026, 9.957], [1.721, 3.687, 5.012], [3.373, 6.462, 5.36], [4.304, 4.142, 4.313], [6.847, 5.068, 2.954]], "N": [[5.21, 10.308, 0.185], [0.43, 1.255, 10.243], [10.141, 10.644, 1.395], [1.145, 4.243, 6.613], [5.034, 4.362, 10.696], [0.818, 5.268, 8.807], [3.109, 10.596, 5.61], [6.222, 5.576, 8.283], [9.79, 6.563, 10.595], [8.135, 9.185, 10.783], [6.537, 9.398, 8.593], [10.504, 2.664, 8.351], [10.622, 4.718, 1.85], [1.217, 2.186, 1.826], [9.216, 0.364, 4.261], [4.152, 2.204, 1.497], [9.204, 9.804, 6.951], [4.14, 7.052, 9.853], [1.278, 9.374, 7.267], [9.275, 2.39, 2.559], [4.219, 0.05, 3.391], [3.571, 4.549, 8.279], [1.656, 7.634, 9.952], [2.525, 6.83, 7.055], [3.308, 7.912, 4.307]], "O": [[0.393, 2.947, 4.134], [8.051, 4.918, 1.586], [7.297, 4.019, 4.228], [3.396, 2.609, 4.687], [3.073, 7.433, 1.625], [10.679, 7.556, 7.969], [5.159, 4.388, 2.748], [7.344, 0.975, 7.367], [8.144, 7.401, 8.355], [8.994, 3.108, 10.683], [7.597, 0.454, 1.841], [6.778, 6.628, 3.595], [9.111, 4.955, 7.985], [2.303, 1.12, 7.804], [0.831, 7.064, 2.924], [2.473, 0.433, 0.779], [9.086, 7.075, 2.403], [7.124, 9.766, 5.744], [1.97, 9.491, 3.038], [10.4, 9.605, 9.508], [6.839, 8.898, 2.497], [7.669, 5.759, 6.149], [2.626, 2.842, 10.126], [6.762, 2.859, 1.443], [5.363, 1.293, 5.713], [5.043, 0.931, 8.46], [2.546, 5.218, 0.221], [4.689, 5.153, 5.843], [9.6, 5.47, 4.494], [3.685, 9.62, 8.364], [8.722, 0.766, 9.786], [5.775, 3.198, 7.275], [6.77, 7.09, 10.604], [2.742, 5.037, 4.378], [8.829, 8.403, 4.321], [9.06, 3.272, 5.825], [0.35, 7.561, 5.383]], "Si": [[5.873, 1.613, 7.225], [5.187, 10.275, 9.264], [7.75, 7.796, 3.121], [2.082, 5.2, 7.685], [0.769, 0.708, 0.984], [3.208, 9.634, 4.155], [10.465, 9.286, 7.961], [7.452, 8.178, 9.634], [2.621, 2.173, 0.895], [2.601, 10.457, 7.232], [1.078, 7.738, 6.736], [4.068, 1.017, 4.802], [8.696, 9.815, 5.227], [2.197, 7.84, 2.92], [7.803, 5.918, 7.756], [7.488, 10.12, 7.334], [8.43, 4.661, 5.222], [2.839, 6.859, 0.131], [0.071, 3.267, 2.468], [0.279, 6.702, 9.603], [3.482, 4.332, 10.003], [9.362, 10.252, 10.595], [9.017, 0.593, 2.531], [5.119, 4.655, 7.44], [8.327, 3.267, 1.344], [10.571, 4.245, 7.823], [9.604, 5.886, 1.271], [9.765, 2.021, 9.726], [5.258, 3.427, 1.283]]}}, "run_times": ["melt and quench on the learned potential PET-MAD-S 1.6 (with VASP's single points, to correct its pressure), 6 runs (97 to 102 atoms): 5,363 to 13,672 s each on 4 vCPUs (AMD EPYC, Intel Xeon).", "r²SCAN+rVV10 relaxation in VASP, 6 runs (97 to 102 atoms): 176 to 433 s each on 16 vCPUs (AMD EPYC, Intel Xeon).", "r²SCAN response to a field in VASP, 4 runs (97 to 102 atoms): 531 to 743 s each on 16 vCPUs (AMD EPYC, Intel Xeon).", "r²SCAN+rVV10 force constants in VASP, 4 runs (97 to 102 atoms): 479 to 1,398 s each on 16 vCPUs (AMD EPYC, Intel Xeon).", "r²SCAN+rVV10 elastic constants in VASP, 6 runs (97 to 102 atoms): 586 to 1,318 s each on 16 vCPUs (AMD EPYC, Intel Xeon).", "HSE06 levels in VASP, 4 runs (97 to 102 atoms): 90 to 137 s each on 16 vCPUs (AMD EPYC, Intel Xeon).", "r²SCAN optical spectrum in VASP, 4 runs (97 to 102 atoms): 376 to 514 s each on 16 vCPUs (AMD EPYC)."]}